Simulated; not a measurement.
{"formula": "Sr3In2P4", "space_group": "Pnnm", "property": "point defect", "of": {"defect": "interstitial P"}, "method": {"name": "HSE06 supercell at one k-point, with the atoms held where r²SCAN+rVV10 left them after a search in PBEsol, and corrected for its size", "program": "VASP 6.6.1, with our DFT code for the band gap and the permittivities, and pydefect 0.10.1 for the correction"}, "notes": ["Charges from +1 to −3 were calculated, in a supercell of 72 atoms whose images lie 11.0 Å apart. There, at one mean-value k-point, away from Γ, VASP relaxed 16 defect structures with PBEsol, and then, with r²SCAN+rVV10, the best at each charge that the defect held. A relaxation stops, often at its first step in the second functional, once it is predicted to gain under 4 meV more in the first or 8 meV in the second, and that gain is counted. One that runs out of steps may have up to 50 meV left. The size correction (after Kumagai and Oba) uses a static permittivity of 14.8 to 17.5 by axis.", "Each charge's spin was chosen at a k-point that splits degenerate levels, and in PBEsol unless another came close there, so a higher one may be the true one. Only its likeliest places were calculated, so a lower one may have been missed. Only the nearest neighbours are listed, so longer bonds may be left out."], "caution": "The crystal's structure or ground state is in some doubt; see the notes after the results.", "values": {"host_band_gap_eV": 1.33, "stable_charges": [1, 0, -1], "transition_levels": [{"charges": "+1/0", "above_valence_band_eV": 0.48, "below_conduction_band_eV": 0.85}, {"charges": "0/-1", "above_valence_band_eV": 0.9, "below_conduction_band_eV": 0.43}]}, "structure": {"cell": {"a": 6.849, "b": 16.289, "c": 4.297}, "sites": [["Sr", "2a", 0, 0, 0], ["Sr", "4g", 0.2883, 0.1985, 0], ["In", "4g", 0.1341, 0.4146, 0], ["P", "4g", 0.2388, 0.5676, 0], ["P", "4g", 0.2453, 0.8339, 0]], "relaxed_in": "r²SCAN+rVV10", "starting_structure": "a calculated one from the Materials Project"}, "ground_state": {"method": "r²SCAN+rVV10", "program": "our DFT code", "energy_above_hull_meV_per_atom": 0, "magnetic_order": "none"}, "notes_on_the_results": {"notes": ["VASP then ran HSE06 on four of the defect's structures and on the perfect cell, with the atoms held. Those are the states that were stable in r²SCAN or might become so, and the hybrid hasn't tested any other charge. The valence-band top is the perfect cell's highest level, moved by r²SCAN's step from its k-point to the true top, and the gap of 1.3 eV is HSE06's by our DFT code.", "As the Fermi level rises through the gap, the defect's charge goes from +1 to 0, then −1. (+1/0) lies 0.48 eV above the valence-band top and 0.85 eV below the conduction-band bottom. (0/−1) lies 0.90 eV above the valence-band top and 0.43 eV below the conduction-band bottom.", "Counting from the valence-band top, the study from r²SCAN+rVV10's energies, in the same gap, has (+1/0) at 0.51 eV; (0/−1) at 0.97 eV.", "At a charge of −1, it has 1 P at 2.11 Å, and one P atom has moved 0.7 Å away from it. At a charge of 0, with one unpaired electron and 60% of the atoms' spin on two P, it has 1 P at 2.12 Å. At a charge of +1, it has 1 P at 2.13 Å.", "The remaining notes are on the crystal's structure and ground state.", "Learned potentials relaxed some other structures of this formula and put them higher, and DFT didn't calculate them, so one may still be lower.", "At its size, the gap in r²SCAN+rVV10 is typically 20 to 40% too narrow, by our tests, and can be under half the real one."], "on_the_method": {"known_error": "This sort of defect wasn't checked systematically, but donors' levels deeper than 0.1 eV were 0.3 eV from measured ones on average, and anion vacancies' 0.5 eV."}}, "run_times": {"this_property": ["Our DFT code, r²SCAN single point, 2 runs (18 atoms): 14 s (24 k-points) and 25 s (84 k-points) on 4 vCPUs (AMD EPYC).", "Our DFT code, r²SCAN single point with band energies (18 atoms, 24 k-points, bands at 44 k-points): 10 s on 16 vCPUs (AMD EPYC).", "Our DFT code, r²SCAN single point with band energies (18 atoms, 24 k-points, bands at 4 k-points): 10 s on 4 vCPUs (AMD EPYC).", "Our DFT code, HSE06 single point (18 atoms, 30 k-points): 86 s on 32 vCPUs (AMD EPYC).", "Our DFT code, r²SCAN single point with band energies (18 atoms, 64 k-points, bands at 4 k-points): 21 s on 4 vCPUs (AMD EPYC).", "Our DFT code, r²SCAN DFPT Γ-point phonons, permittivity and Born charges with their ground state (18 atoms, 48 k-points, 234-point k-mesh for the density and further k-points of its own for the field's response): 3.0 min on 16 vCPUs (AMD EPYC).", "pydefect, finite-size charge corrections, 25 runs: 2 to 4 s each on 4 vCPUs (AMD EPYC), summing to 65 s.", "Its runs, timed or not, include those on the perfect crystal, and the semilocal search for the defect's structures."]}}